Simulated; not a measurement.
{"formula": "Hf6CN2", "space_group": "P-31m", "property": "surface energy and work function", "of": {"face": "(1 0 -1 1)", "termination": "Hf, with N at 0.31 Å, Hf at 0.63 Å, Hf at 1.18 Å and C at 1.50 Å beneath it as cut"}, "method": {"name": "r²SCAN on a slab", "program": "dft", "known_error": "In our r²SCAN tests, work functions were 0.2 eV too low on average and up to 0.7 (37 faces of 16 crystals), and five elements' mean surface energies within 21% of measurement; compounds' are untested."}, "notes": ["The surface stress is rough: in our test on one face of a metal, it went from 0.8 to 1.9 N/m with the mesh and the thickness.", "The cut breaks 42.5 Hf–Hf (3.15 to 3.26 Å), 10.0 Hf–N (2.26 Å) and 5.0 Hf–C (2.27 Å) bonds per nm², for the two new faces together.", "The slab is bare and stoichiometric. A learned potential (PET-OMat) chose its cut and starting positions, from which r²SCAN relaxed it. A reconstruction may have been missed, and no other thickness was tried.", "The values leave out spin–orbit coupling."], "values": {"surface_energy_J_per_m2": 2.38, "work_function_eV": 3.05, "tensile_surface_stress_averaged_over_directions_N_per_m": 0.9, "outer_atoms_move_out_from_slab_middle_A": {"Hf": -0.19}}, "structure": {"cell": {"a": 5.611, "c": 5.211}, "sites": [["Hf", "6k", 0.3346, 0, 0.2445], ["C", "1a", 0, 0, 0], ["N", "2c", "1/3", "2/3", 0]], "relaxed_in": "r²SCAN", "starting_structure": "a calculated one from the Alexandria database", "slab": {"atoms": 27, "thickness_A": 10.7, "surface_cell": {"a": 5.61, "b": 7.66, "gamma": 68.5}}}, "ground_state": {"method": "r²SCAN", "program": "dft", "energy_above_hull_meV_per_atom": 19, "magnetic_order": "none"}, "run_times": {"this_property": ["The learned potential PET-OMat, first guess at the structure, which DFT may not use (9 atoms): 8 s on 4 vCPUs (Intel Xeon).", "The learned potential PET-OMat, screening and relaxations of candidate slabs, 3 runs (at most 112 atoms): from 36 s (1 face) to 2.4 min (13 faces) on 16 vCPUs, summing to 3.7 min.", "r²SCAN relaxation in a fixed cell, 2 runs (27 atoms, 49 k-points, cell with vacuum, 5 steps): 18 to 59 s each on 16 vCPUs (AMD EPYC).", "r²SCAN single point, 3 runs: from 19 s (9 atoms, 1,300 k-points) to 2.9 min (9 atoms, 1,540 k-points) on 4 vCPUs, summing to 4.1 min.", "r²SCAN single point (27 atoms, 110 k-points, cell with vacuum): 60 s on 16 vCPUs (AMD EPYC).", "r²SCAN relaxation in a fixed cell (27 atoms, 35 k-points, cell with vacuum, 6 steps): 61 s on 16 vCPUs (Intel Xeon).", "r²SCAN single point, 2 runs: 28 s (9 atoms, 1,520 k-points) and 3.2 min (27 atoms, 80 k-points, cell with vacuum) on 16 vCPUs.", "Together these used 3.1 vCPU-hours.", "These runs were for 3 cuts of its faces together."]}}